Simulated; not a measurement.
{"formula": "HfCuIn", "space_group": "P6_3mc", "property": "relaxed structure and formation energy", "method": {"name": "r²SCAN", "program": "dft", "known_error": "On alloys and other crystals with few anions or none in our tests, it missed measured formation enthalpies by 0.05 eV per atom and volumes by 1.5% on average. Its competing phases and elements may have used any of our builds. Put on one zero, their energies agreed within 0.13 meV per atom in nine of ten, but about one magnetic run in fifty ended in another state."}, "notes": ["A learned potential took the relaxation's first steps, and DFT finished it. No distortion of lower symmetry was looked for, except any that an order of spins or orbitals brings, so the crystal may be unstable against one.", "The values with spin–orbit coupling rest on a further run, with no atom moved. All the others leave it out.", "The hull is built from a list of measured and predicted phases of these elements, in the same method. Most of those were relaxed by a learned potential and then loosely by DFT, which in a few left the potential's cell as it was.", "In our tests the cohesive energies of 22 transition metals missed by 0.4 eV per atom on average, and a compound carries its elements' errors in proportion.", "The states at the Fermi level are averaged over about 0.1 eV.", "The formation energy is relative to hcp Hf, fcc Cu and tetragonal In."], "structure": {"cell": {"a": 4.392, "c": 6.668}, "sites": [["Hf", "2a", 0, 0, 0], ["Cu", "2b", "1/3", "2/3", 0.1697], ["In", "2b", "1/3", "2/3", 0.7631]], "relaxed_in": "r²SCAN", "before_relaxation": {"source": "a calculated one from the Alexandria database", "space_group": "P6_3mc", "cell": {"a": 4.438, "c": 6.666}, "sites": [["Hf", "2a", 0, 0, 0], ["Cu", "2b", "1/3", "2/3", 0.174], ["In", "2b", "1/3", "2/3", 0.7623]]}}, "values": {"formation_energy_eV_per_atom": -0.223, "energy_above_hull_meV_per_atom": 34, "cohesive_energy_eV_per_atom": 4.44, "band_gap_eV": 0.0, "states_at_fermi_level_per_eV_per_atom": 0.21, "unenhanced_sommerfeld_coefficient_mJ_per_K2_per_mol_of_atoms": 0.51, "density_g_per_cm3": 10.64, "volume_Å3_per_atom": 18.57, "magnetic_order": "none", "formation_energy_with_spin_orbit_eV_per_atom": -0.225, "band_gap_with_spin_orbit_eV": 0.0, "states_at_fermi_level_with_spin_orbit_per_eV_per_atom": 0.22, "dimensions_of_bonding": 3, "is_polar": true, "nearest_neighbours_Å": {"Cu–In": 2.61, "Hf–Cu": 2.78}, "neighbours": {"Hf": "6 Cu (3 at 2.78 and 3 at 3.36 Å), 6 In (3 at 2.99 and 3 at 3.08 Å) and 2 Hf at 3.33 Å", "Cu": "4 In (3 at 2.61 and 1 at 2.71 Å) and 6 Hf (3 at 2.78 and 3 at 3.36 Å)", "In": "4 Cu (3 at 2.61 and 1 at 2.71 Å) and 6 Hf (3 at 2.99 and 3 at 3.08 Å)"}, "lowest_mixture_of_other_formulas": [{"formula": "Hf2Cu2In", "space_group": "P4_2/mnm", "share_of_atoms": 0.5, "formation_energy_eV_per_atom": -0.283, "structure_is_from": "the Materials Project"}, {"formula": "Cu2HfIn", "space_group": "Fm-3m", "share_of_atoms": 0.267, "formation_energy_eV_per_atom": -0.212, "structure_is_from": "the Materials Project"}, {"formula": "Hf2In5", "space_group": "P4/mbm", "share_of_atoms": 0.233, "formation_energy_eV_per_atom": -0.251, "structure_is_from": "the Materials Project"}], "energy_above_that_mixture_meV_per_atom": 34}, "notes_on_the_results": {"notes": ["Another structure of this formula, one built by analogy with a form of HfCuGa, in space group P6_3/mmc, lies 38 meV per atom above the crystal.", "No lower state came from starting with parallel spins.", "Its electrons could fill whole bands, but these overlap the next by at least 0.94 eV."]}, "run_times": {"relaxation_and_ground_state": ["The learned potential PET-MAD, first guess at the structure, which DFT may not use (6 atoms): 13 s on 4 vCPUs (AMD EPYC).", "r²SCAN single point, 5 runs (6 atoms): from 19 s (108 k-points, spin-polarised) to 29 s (968 k-points) on 4 vCPUs (Intel Xeon), summing to 1.8 min.", "r²SCAN relaxation (6 atoms, 486 k-points, 5 steps): 34 s on 4 vCPUs (Intel Xeon).", "r²SCAN single point with band energies (6 atoms, 486 k-points, bands at 174 k-points): 54 s on 4 vCPUs (Intel Xeon).", "r²SCAN single point with density of states (6 atoms, 245 k-points, 1,960-point k-mesh for the density of states): 20 s on 4 vCPUs (Intel Xeon).", "r²SCAN+SOC single point with density of states (6 atoms, 245 k-points, 1,960-point k-mesh for the density of states): 28 s on 16 vCPUs (Intel Xeon).", "Together these used 23 vCPU-minutes."]}}